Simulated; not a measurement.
{"formula": "RbLuCoO3", "space_group": "Cmcm", "property": "magnetic ground state among collinear orders", "method": {"name": "r²SCAN+U (U = 2.3 eV on Co)", "program": "dft", "known_error": "On oxides and halides with a U in our tests, it told rightly whether a magnet has a net moment or is an antiferromagnet in 158 of 184, missed measured ordered moments by 0.3 μB on average, and gave an order to 10 of 11 that really have none. Its competing phases and elements may have used any of our builds. Put on one zero, their energies agreed within 0.13 meV per atom in nine of ten, but about one magnetic run in fifty ended in another state."}, "notes": ["The moments are spins alone, and a site's is that within a sphere whose radius is about 0.4 of its atom's shortest bond.", "A label such as O2 counts that element's sites, in the structure's order.", "In our tests on oxides, the gap in r²SCAN with a U missed measured ones by 0.5 eV on average, and was about as often too wide as too narrow."], "caution": "Some of these results are doubtful; see the notes after them.", "structure": {"cell": {"a": 3.468, "b": 12.748, "c": 8.961}, "sites": [["Rb", "4c", 0, 0.28, 0.25], ["Lu", "4a", 0, 0, 0], ["Co", "4c", 0, 0.5538, 0.25], ["O", "4c", 0, 0.97, 0.25], ["O", "8f", 0, 0.3935, 0.5496]], "relaxed_in": "r²SCAN+U (U = 2.3 eV on Co)", "starting_structure": "a calculated one from the Open Quantum Materials Database"}, "values": {"magnetic_order": "antiferromagnetic", "kind_of_order_is_decided_in_this_method": true, "net_moment_μB_per_formula_unit": 0.0, "site_moments_μB": {"Co": [2.38, -2.38], "O2": [0.07, -0.07]}, "list_of_orders": [{"order": "the ground state's order (spins opposed in all of the Co–Co pairs at 3.47 Å, all at 4.71 Å and half at 6.62 Å)", "energy_meV_per_magnetic_atom": -9.8}, {"order": "spins opposed in all of the Co–Co pairs at 3.47 Å, half at 4.71 Å and half at 6.62 Å", "energy_meV_per_magnetic_atom": -9.4}, {"order": "spins opposed in all of the Co–Co pairs at 3.47 Å, none at 4.71 Å and half at 6.62 Å", "energy_meV_per_magnetic_atom": -9.0}, {"order": "spins opposed in half of the Co–Co pairs at 3.47 Å, all at 4.71 Å and 3/4 at 6.62 Å", "energy_meV_per_magnetic_atom": -7.9}, {"order": "parallel spins", "energy_meV_per_magnetic_atom": 0}]}, "ground_state": {"method": "r²SCAN+U", "program": "dft", "energy_above_hull_meV_per_atom": 68}, "notes_on_the_results": {"notes": ["By their coarse meshes of k-points, the list's energies can be several meV off.", "Spins are opposed in all of the Co–Co pairs at 3.47 Å and in all at 4.69 Å. The spins form alternating (112) layers, 2.7 Å apart.", "This is the lowest state found from 11 collinear starts. The list's distances and energies, per Co, are from rougher runs with fewer k-points, on the structure relaxed from parallel spins. With the two compared states relaxed and with the full k-points, this state lies 11.3 meV per Co below parallel spins. The list leaves out further states, from −5.1 up.", "The electrons with a U may settle in several states, and this is the lowest that a search found in this cell."]}}